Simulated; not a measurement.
{"material": "rock-salt MgO with 2 Be for Mg in 16 formula units, with its cations in a quasi-random order, as a (001) film clamped to the lattice of TiN", "wanted": "its permittivity, soft modes and gap, as a capacitor's dielectric", "series": ["rock-salt MgO with n times 1 Be for Mg, with its cations in a quasi-random order, as a (001) film clamped to the lattice of TiN: the share changes", "rock-salt MgO with 2 Be for Mg in 16 formula units, with its cations in a quasi-random order, as a (hkl) film clamped to the lattice of TiN: the film's plane changes", "rock-salt MgO with 2 Be for Mg in 16 formula units, with its cations in a quasi-random order, as a (001) film clamped to the lattice of an electrode: the electrode changes"], "method": "Plane-wave PAW DFT in VASP 6.6.1 (a patched build, r10), at 0 K and without spin, in a neutral periodic cell, Mg₁₄Be₂O₁₆. It has a cutoff of 600 eV, mostly the GW potentials, a correction for Pulay stress, and 16 k-points, moved a quarter of a step off Γ. Its cations' order is the one in that cell whose pair correlations are nearest to a random alloy's. The learned potential PET-MAD searched for distortions from 33 shaken starts, and PBEsol relaxed its lowest 2 minima and went on from the lowest. As each Be can leave its site in many ways, the stress-free cell at first had three searches, of which a later one replaced the first only if PBEsol put it 3 meV per formula unit lower. Each functional relaxed the atoms and the lattice itself, and went on downhill wherever a vibration at Γ was unstable, alone or with a strain, whose stiffness was taken from the learned potential. So only distortions with this cell's period were tried. PBEsol then relaxed the cell again from the lowest minimum of at least eight more searches, each four times as long as the first and from another seed. None ended in another form of this phase that was clearly lower. Lower forms may remain. The film is a bulk cell with no surfaces, which can stretch and shear out of its plane. Its strain is counted from the stress-free cell's lattice in the same functional, with the shear that its dopants' order gives it, and is positive in tension. The electrode gives only its lattice, which is relaxed in that functional without spin. The misfit is between the two crystals' lattices, each averaged to its ideal phase's symmetry. Force constants are by central differences: along all 93 directions in PBEsol, and along the soft and polar ones (18 in r²SCAN+rVV10 and 15 in the LDA) in the others, with PBEsol's between the rest. Optical permittivities and Born charges are by perturbation theory, which VASP doesn't have for meta-GGAs. So each permittivity that is labelled r²SCAN+rVV10 has that functional's structure and forces, but PBEsol's optical part and Born charges on that structure. For fields of 1 MV/cm, the atoms are relaxed at fixed strain under the field's forces on their zero-field Born charges, with the symmetry that the field leaves. Gaps are on a finer mesh through Γ. A hybrid's is for the r²SCAN+rVV10 structure, as PBEsol's gap there plus the hybrid's change from it on a coarse mesh. The dielectric-dependent hybrid is PBE0 with its share of exact exchange set to 1 over PBEsol's mean optical permittivity there.", "definitions": "Permittivities are relative and at fixed strain, for one domain with classical ions at 0 K, and have no part from moving walls, hopping defects or carriers. a, b and c are the conventional axes of the ideal rock-salt structure, as this cell deforms them. Where it shears them, values along a, b and c are along the three perpendicular directions that lie nearest to them. A mean is a third of the trace. A numerical range is for every force constant being 0.1 eV/Å² stiffer or softer, and a permittivity is given as over a value where a direction that carries a dipole is too flat to resolve. The permittivity between two fields is the change in electric displacement over the change in field, each applied to the relaxed cell. An axis's soft mode is the lowest transverse vibration that gives at least a tenth of the ions' permittivity along it, or else the one that gives most. Where several give about a tenth, a slight change in the forces can change which that is. Even with no strain, a film's plane can split equal vibrations, and so their share. A negative frequency is an imaginary one. A polar distortion is one that allows a polarisation which the ions on their ideal sites wouldn't, and may be only a dopant's off-centring. Shifts are from the nearest ideal sites, less the anions' mean shift. Their polarisation has no part from the electrons, and includes that of the atoms that move around a dopant or vacancy, which isn't ferroelectricity. Space groups hold within 0.012 Å, and coordinations are Hoppe's effective ones. A cell's framework is the bonds of the cations on Mg's sites, up to 1.3 times each one's mean length. The cell counts as its phase while it keeps most of the ideal framework's bonds, gains few others, and keeps roughly its shape, so it may be tilted, distorted, or rebuilt around a dopant.", "known_errors": ["Against measurements, where the first method is judged by marks that were set beforehand. In these checks alone, a cell with any polar distortion counts as having a 1/ε of 0, since none of the measured crystals is ferroelectric.", "1/ε of rock-salt oxides at room temperature, in r²SCAN+rVV10, PBEsol and the LDA: 4 values are off by a mean 20%, 32% and 29%, or with signs −18%, −32% and −27% (mark 20%). That passes.", "1/ε between undoped oxides or their axes, in r²SCAN+rVV10, PBEsol and the LDA: 20 changes are off by 23%, 24% and 26% of their mean size (mark 50%); the sign is right in 20, 20 and 20 of 20 (mark 80%). That passes. Scored again afterwards, with each polar cell's own permittivity: 20 changes are off by 24%, 26% and 26% of their mean size; the sign is right in 20, 19 and 20 of 20.", "1/ε with doping or alloying, in rutile, perovskites and MgO, where Al in rutile has only a sign, in r²SCAN+rVV10, PBEsol and the LDA: 7 changes are off by 132%, 122% and 136% of their mean size (mark 50%); the sign is right in 8, 5 and 7 of 10 (mark 80%). That misses. Scored again afterwards, with each polar cell's own permittivity: 7 changes are off by 62%, 72% and 63% of their mean size; the sign is right in 8, 6 and 7 of 10.", "Anatase's soft mode under strain, with no measurement on strained rutile, in r²SCAN+rVV10, PBEsol and the LDA: 3 changes are off by 113%, 121% and 62% of their mean size (mark 50%); the sign is right in 3, 3 and 3 of 3 (mark 100%). That misses.", "The permittivity in a field has no check against measurements for such oxides.", "Undoped oxides' soft modes at room temperature, in r²SCAN+rVV10, PBEsol and the LDA: 11 values are off by a mean 17%, 27% and 15%, or with signs −14%, −27% and −9% (mark 15%). That misses.", "Lattice constants from rutile to RuO₂, IrO₂ and SnO₂, in r²SCAN+rVV10, PBEsol and the LDA: 6 changes are off by 10%, 17% and 16% of their mean size (mark 20%); the sign is right in 6, 6 and 6 of 6 (mark 100%). That passes.", "Undoped oxides' lattice constants at room temperature, in r²SCAN+rVV10, PBEsol and the LDA: 12 values are off by a mean 0.2%, 0.3% and 1.2%, or with signs −0.2%, −0.3% and −1.2% (mark 0.5%). That passes.", "Undoped oxides' optical permittivity, which for the first method is PBEsol's on its structure, in r²SCAN+rVV10, PBEsol and the LDA: 7 values are off by a mean 15%, 16% and 15%, or with signs 15%, 16% and 15% (mark 10%). That misses.", "Undoped oxides' gaps, mostly optical ones, in HSE06, the dielectric-dependent hybrid, r²SCAN+rVV10, PBEsol and the LDA: 18 values are off by a mean 8%, 6%, 29%, 42% and 40%, or with signs −2.6%, 3.0%, −29%, −42% and −40% (mark 10%); 11 changes are off by 38%, 20%, 38%, 48% and 43% of their mean size (mark 50%); the sign is right in 10, 11, 10, 9 and 10 of 11 (mark 80%). That passes.", "Measured films of about Mg₁₃Be₃O₁₆ have a permittivity of 18 (Lee and others), nearly twice MgO's, which this method misses: r²SCAN+rVV10 gives about 9.6, against MgO's 9.5.", "A finer k-mesh moved a soft mode's force constant by up to 0.1 eV/Å² in rutile, anatase and SrTiO₃, which is about 3% of a permittivity of 100, and 30% of one of 1,000. Equivalent axes can differ by as much. Four cases were repeated whole on finer meshes, which moved their gaps by under 1%.", "In the first 63 repeats in Quantum ESPRESSO, with other potentials, PBEsol's 1/ε differed by a median 3%. Soft crystals differed more: KTaO₃'s permittivity was about 330 here and 2,500 there, and BaO's 109 and 75.", "A doped cell is one arrangement, and not an average over them. So the arrangement, and the cell's shape, can decide the sign of a change, and of a trend with the share.", "The learned potential slightly favours polar forms. Of the first 135 cells that were searched again from another seed, two ended lower, by 1 and 4 meV per formula unit. "], "static_permittivity_normal_to_the_film": {"r²SCAN+rVV10": 8.64, "PBEsol": 9.82, "LDA": 9.07}, "static_permittivity_along_a_b_c": {"r²SCAN+rVV10": [11.3, 10.5, 8.65], "PBEsol": [11.1, 10.3, 9.83], "LDA": [10.8, 10.2, 9.07]}, "mean_static_permittivity": {"r²SCAN+rVV10": 10.1, "PBEsol": 10.4, "LDA": 10.0}, "optical_permittivity_along_a_b_c": {"PBEsol on the r²SCAN+rVV10 structure": [3.22, 3.2, 3.16], "PBEsol": [3.22, 3.2, 3.19], "LDA": [3.17, 3.15, 3.13]}, "normal to the film": {"static_permittivity's_numerical_range": {"r²SCAN+rVV10": [8.6, 8.69], "PBEsol": [9.76, 9.89], "LDA": [9.01, 9.12]}, "permittivity_between_fields_of_±1_MV_per_cm": {"r²SCAN+rVV10": 8.63, "PBEsol": 9.83, "LDA": 9.05}, "polarisation_gained_in_each_field_uC_per_cm2": {"r²SCAN+rVV10": [0.68, 0.68], "PBEsol": [0.78, 0.78], "LDA": [0.71, 0.71]}, "energy_stored_in_each_field_J_per_cm3": {"r²SCAN+rVV10": [0.33, 0.34], "PBEsol": [0.39, 0.4], "LDA": [0.36, 0.36]}}, "soft_mode_along_a_b_c_per_cm": {"r²SCAN+rVV10": [385, 419, 470], "PBEsol": [384, 435, 442], "LDA": [394, 446, 459]}, "its_share_of_the_ions'_permittivity": {"r²SCAN+rVV10": [0.27, 0.15, 0.2], "PBEsol": [0.29, 0.16, 0.21], "LDA": [0.21, 0.14, 0.15]}, "the_cell's_lowest_and_highest_optical_vibration_per_cm": {"PBEsol": [195, 846]}, "gap_eV": {"r²SCAN+rVV10": 5.34, "PBEsol": 4.42, "LDA": 4.74, "HSE06": 6.27, "dielectric-dependent hybrid": 7.65}, "dielectric-dependent_hybrid's_share_of_exact_exchange": 0.313, "space_group": {"r²SCAN+rVV10": "P1, with a polar distortion", "PBEsol": "P1, with a polar distortion", "LDA": "P1, with a polar distortion"}, "a_b_c_A": {"r²SCAN+rVV10": [4.235, 4.219, 4.129], "PBEsol": [4.213, 4.199, 4.175], "LDA": [4.179, 4.171, 4.114]}, "angles_deg": {"r²SCAN+rVV10": [90.6, 89.9, 90.1], "PBEsol": [90.6, 89.9, 90.1], "LDA": [90.6, 89.9, 90.1]}, "volume_per_formula_unit_A3": {"r²SCAN+rVV10": 18.44, "PBEsol": 18.47, "LDA": 17.93}, "mean_polar_shift_of_Mg_along_a_b_c_A": {"r²SCAN+rVV10": [0.016, -0.03, 0.023], "PBEsol": [0.013, -0.028, 0.026], "LDA": [0.012, -0.028, 0.023]}, "polarisation_of_the_ions'_shifts_by_formal_charges_uC_per_cm2": {"r²SCAN+rVV10": 20.1, "PBEsol": 19.3, "LDA": 19.1}, "as_a_film": {"normal_along_a_b_c": [0.0, 0.01, 1.0], "electrode's_a_A": {"r²SCAN+rVV10": [4.224], "PBEsol": [4.204], "LDA": [4.174]}, "strain_of_a_that_sets_the_plane_percent": {"r²SCAN+rVV10": [1.33], "PBEsol": [0.34], "LDA": [0.86]}, "mean_stress_in_the_plane_GPa": {"r²SCAN+rVV10": 3.5, "PBEsol": 0.9, "LDA": 2.3}, "energy_over_the_stress-free_cell_meV_per_formula_unit": {"r²SCAN+rVV10": 5.4, "PBEsol": 0.3, "LDA": 2.3}}, "what_explains_them_in_r²SCAN+rVV10": {"by_element": {"Be": {"mean_bond_A": 1.622, "shortest_bond_A": 1.589, "coordination": 3.0, "largest_shift_A": 0.82, "mean_PBEsol_born_charge_along_a_b_c_e": [1.93, 1.9, 1.92]}, "Mg": {"mean_bond_A": 2.092, "shortest_bond_A": 2.0, "coordination": 5.8, "largest_shift_A": 0.14, "mean_PBEsol_born_charge_along_a_b_c_e": [1.98, 1.98, 1.96]}, "O": {"largest_shift_A": 0.21, "mean_PBEsol_born_charge_along_a_b_c_e": [-1.97, -1.97, -1.95]}}, "framework's_bonds": {"ideal": 96, "lost": 6, "new": 0}, "valence_edge": {"over_the_mean_potential_at_the_oxygen_cores_eV": 121.51, "elements'_shares": {"O": 0.97}}, "conduction_edge": {"over_the_mean_potential_at_the_oxygen_cores_eV": 126.85, "elements'_shares": {"O": 0.5, "Mg": 0.4, "Be": 0.1}}}, "changes": {"from": "rock-salt MgO with 2 Be for Mg in 16 formula units, with its cations in a quasi-random order, as a (001) film at 0% biaxial strain", "1000 over the static permittivity normal to the film": {"r²SCAN+rVV10": 9.7, "PBEsol": 2.5, "LDA": 6.0, "methods_agree_on_the_sign": "yes"}, "1000 over the mean static permittivity": {"r²SCAN+rVV10": -4.4, "PBEsol": -0.7, "LDA": -1.8, "methods_agree_on_the_sign": "too close to tell"}, "the permittivity between fields of ±1 MV/cm normal to the film": {"r²SCAN+rVV10": -0.82, "PBEsol": -0.27, "LDA": -0.53, "methods_agree_on_the_sign": "too close to tell"}, "the gap, in eV": {"r²SCAN+rVV10": -0.16, "PBEsol": -0.04, "LDA": -0.11, "HSE06": -0.17, "dielectric-dependent hybrid": -0.19, "methods_agree_on_the_sign": "yes"}}, "r²SCAN+rVV10_structure": {"cell_A": [[4.235, 4.193, 4.11], [4.23, 4.24, -4.149], [-4.239, 4.245, -4.153]], "fractional_positions": {"Be": "0.2474 0.9082 0.7544; 0.2486 0.2371 0.8990", "Mg": "0.0106 0.2570 0.2477; 0.0051 0.0066 0.0038; 0.9923 0.7396 0.7579; 0.9970 0.5031 0.4901; 0.5020 0.2517 0.7421; 0.2485 0.4986 0.2431; 0.2493 0.7494 0.4946; 0.4892 0.0163 0.4877; 0.7438 0.0084 0.2517; 0.7618 0.2503 0.5113; 0.7549 0.5031 0.7588; 0.4962 0.7613 0.2498; 0.5081 0.4834 0.0167; 0.7371 0.7637 0.9986", "O": "0.0240 0.9855 0.5319; 0.0149 0.2543 0.7621; 0.9812 0.5201 0.9984; 0.4884 0.0195 0.0013; 0.2497 0.9912 0.2614; 0.5056 0.5038 0.5073; 0.9967 0.7582 0.2516; 0.2488 0.4739 0.7652; 0.2498 0.2656 0.4874; 0.5213 0.2524 0.2700; 0.7523 0.0030 0.7560; 0.4764 0.7604 0.7570; 0.2495 0.7604 0.9830; 0.7489 0.5055 0.2538; 0.7529 0.2532 0.0041; 0.7476 0.7551 0.5020"}}, "run_times": ["a search with the learned potential PET-MAD, 12 runs (8 to 32 atoms): 23 to 273 s each on 16 vCPUs (AMD EPYC).", "a search with the learned potential PET-MAD, 9 runs (32 atoms): 117 to 192 s each on 32 vCPUs (AMD EPYC, Intel Xeon).", "PBEsol relaxation in VASP, 12 runs (32 atoms): 55 to 134 s each on 32 vCPUs (AMD EPYC, Intel Xeon).", "PBEsol forces on displaced atoms in VASP, 22 runs (32 atoms): 297 to 1,080 s each on 32 vCPUs (AMD EPYC, Intel Xeon).", "r²SCAN+rVV10 relaxation in VASP, 2 runs (32 atoms): 516 to 678 s each on 32 vCPUs (AMD EPYC).", "PBEsol permittivity and Born charges by perturbation theory in VASP, 4 runs (32 atoms): 188 to 353 s each on 32 vCPUs (AMD EPYC, Intel Xeon).", "r²SCAN+rVV10 forces on displaced atoms in VASP, 17 runs (32 atoms): 244 to 700 s each on 32 vCPUs (AMD EPYC, Intel Xeon).", "r²SCAN+rVV10 relaxation under constant forces in VASP, 4 runs (32 atoms): 368 to 564 s each on 32 vCPUs (AMD EPYC, Intel Xeon).", "PBEsol relaxation under constant forces in VASP, 4 runs (32 atoms): 84 to 110 s each on 32 vCPUs (AMD EPYC, Intel Xeon).", "LDA relaxation in VASP, 2 runs (32 atoms): 103 to 135 s each on 32 vCPUs (AMD EPYC).", "LDA forces on displaced atoms in VASP, 13 runs (32 atoms): 53 to 303 s each on 32 vCPUs (AMD EPYC, Intel Xeon).", "LDA permittivity and Born charges by perturbation theory in VASP, 2 runs (32 atoms): 261 to 263 s each on 32 vCPUs (AMD EPYC).", "LDA relaxation under constant forces in VASP, 4 runs (32 atoms): 87 to 106 s each on 32 vCPUs (AMD EPYC).", "PBEsol relaxation in VASP (8 atoms): 242 s on 16 vCPUs (AMD EPYC).", "r²SCAN+rVV10 relaxation in VASP (8 atoms): 572 s on 16 vCPUs (AMD EPYC).", "LDA relaxation in VASP (8 atoms): 211 s on 16 vCPUs (AMD EPYC).", "r²SCAN+rVV10 levels on a fine mesh in VASP (32 atoms): 184 s on 32 vCPUs (Intel Xeon).", "PBEsol levels on a fine mesh in VASP, 3 runs (32 atoms): 81 to 129 s each on 32 vCPUs (AMD EPYC).", "LDA levels on a fine mesh in VASP (32 atoms): 79 s on 32 vCPUs (AMD EPYC).", "HSE06 single point in VASP, 2 runs (32 atoms): 399 to 463 s each on 32 vCPUs (AMD EPYC).", "dielectric-dependent hybrid single point in VASP (32 atoms): 605 s on 32 vCPUs (AMD EPYC)."]}